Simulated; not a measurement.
{"formula": "ZnC4N6", "space_group": "Pnma", "property": "band gap", "method": {"name": "HSE06, without phonons or spin–orbit coupling, but for the values that name the coupling", "program": "dft"}, "notes": ["HSE06's band edges were sought on its k-mesh, at points where the ground state's bands lie at or near their edges, and where its own levels pointed to a narrower gap. So a place that symmetry doesn't fix is usually taken from those bands, and is only rough.", "Coordinates of k are in the reciprocal axes of the conventional cell."], "structure": {"cell": {"a": 7.659, "b": 7.6, "c": 11.332}, "sites": [["Zn", "4c", 0.2163, 0.25, 0.1558], ["C", "4c", 0.0643, 0.25, 0.478], ["C", "4c", 0.3627, 0.25, 0.4724], ["C", "8d", 0.2258, 0.1007, 0.7755], ["N", "4c", 0.0042, 0.25, 0.0649], ["N", "4c", 0.1612, 0.25, 0.8039], ["N", "4c", 0.2155, 0.25, 0.5259], ["N", "4c", 0.4188, 0.25, 0.0525], ["N", "8d", 0.2261, 0.0425, 0.2569]], "relaxed_in": "r²SCAN+rVV10", "starting_structure": "a measured one from the Crystallography Open Database"}, "values": {"band_gap_eV": 6.1, "gap_type": "indirect, but nearly direct", "valence_top_at": "zone-boundary point k = (0, 0.5, 0.5)", "conduction_bottom_at": "near k = (0.45, 0.03, 0.06)", "least_direct_gap_eV": 6.13, "least_direct_gap_at": "zone-boundary point k = (0.5, 0, 0)", "band_gap_with_spin_orbit_eV": 6.1}, "ground_state": {"method": "r²SCAN+rVV10", "program": "dft", "energy_above_hull_meV_per_atom": 293, "band_gap_eV": 5.13, "magnetic_order": "none"}, "notes_on_the_results": {"notes": ["Spin–orbit coupling doesn't change the gap in r²SCAN on this structure, and so is taken not to change HSE06's."], "on_the_method": {"known_error": "In our tests on 19 crystals other than halides to which it gave over 6 eV, HSE06 missed the measured gap, mostly an edge of absorption, by 0.65 eV on average, and was usually too narrow."}}, "run_times": {"this_property": ["HSE06 single point with band energies (44 atoms, 8 k-points, bands at 5 k-points): 4.2 min on 16 vCPUs (AMD EPYC).", "r²SCAN single point (44 atoms, 18 k-points): 30 s on 4 vCPUs (Intel Xeon).", "r²SCAN single point (44 atoms, 72 k-points): 10 s on 16 vCPUs (Intel Xeon).", "r²SCAN single point with band energies, 3 runs (44 atoms, 18 k-points): from 20 s (bands at 6 k-points) to 31 s (bands at 56 k-points) on 16 vCPUs, summing to 78 s.", "r²SCAN+SOC single point with band energies (44 atoms, 18 k-points, with a search for the band edges): 46 min on 16 vCPUs (AMD EPYC).", "Together these used 14 vCPU-hours.", "Of these, the runs added for a study of the band edges with spin–orbit coupling used 13 vCPU-hours."]}}